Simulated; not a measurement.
{"material": "amorphous SiO₂/largely crystalline HfO₂ with an oxide layer of 50% Al and 50% Tc", "family": "dipole layers between amorphous silica and largely crystalline hafnia", "design": {"dopant": "Tc", "codopant": "Al", "share": 50}, "added_cations_1e14_per_cm2": {"Al": 3.63, "Tc": 3.63}, "method": "Learned potentials made this structure. NEP89 quenched the two films, and PET-MAD relaxed them, and then, with every mass set to 25 u, melted the middle of the stack at 5000 K, held it at 3200 K for 4.5 ps, cooled it to 1400 K in 9 ps and then to 100 K, and relaxed it. r²SCAN at 500 eV (PAW, Γ point, dipole correction) then relaxed it for up to 12 steps, towards 0.12 eV/Å. Atoms tagged 0 stayed where the potentials put them, and those tagged 2 moved as one body. The undoped stacks' and crystalline oxides' values were calculated beforehand in the DFT code, with the same PAW files. A threshold shift is the vacuum step of a blank, which is the same stack with a layer of HfO₂, less this stack's. In trials with Tc alone, no chain of bonds joined the silica to the hafnia in 8 of 11 cells. The shift of such a cell is that of two separate faces with the oxide between them, and not of a bonded gate stack.", "check_against_measurements": "This method missed its check: for six elements, differences between mean shifts were 0.32 V off, where 0.25 was allowed and predicting no change gives 0.44. That supports a large change's direction, and not its size. The other quantities are unchecked. Measured with Al alone, in other stacks: +40 mV for each 10¹⁴/cm² (Suarez-Segovia et al., IEEE Electron Device Letters), and +0.12 V for 0.56 nm of its oxide (Zheng et al., IEEE Transactions on Electron Devices, 2022). No measured shift was compared for Tc.", "limits": "There is no silicon channel, gate metal or fixed charge, and the layer was put at the interface by hand. The potentials have no explicit long-range electrostatics. PET-MAD's energies favour large dipoles more than r²SCAN's do, so it probably exaggerates differences between layers. The slab's free faces can set its gap. The melt's height is fixed by an assumed volume for each oxide, which the added thickness mostly repeats.", "note": "This is one small glass. Its step scatters from glass to glass by 0.6 to 1.2 V, depending on the layer, so only the mean of many is a prediction. A state's shares are as the DFT code divides it among the atoms, and another division would give other shares.", "zero_of_the_shifts": "The blank only adds HfO₂ to HfO₂, which should shift nothing, yet its vacuum step lies 0.26 ± 0.05 V from that of the stack with no layer, for an unknown cause. So the zero of these shifts is unsure by about that much, and those from the blank were mostly more negative than the measured ones.", "r2SCAN": {"vacuum_step_hafnia_less_silica_eV": -0.911, "slab_gap_eV": 1.465, "highest_filled_state_shares": {"Si": 0.0, "O": 0.95, "Hf": 0.05, "Tc": 0.0, "Al": 0.0}, "lowest_empty_state_shares": {"Si": 0.0, "O": 0.49, "Hf": 0.03, "Tc": 0.48, "Al": 0.0}, "threshold_shift_V": -0.922, "largest_force_left_eV_per_angstrom": 0.108, "dopants": {"Al": {"effective_coordination_number": 4.63, "oxygen_bond_angstrom": 1.838, "share_of_its_oxygens_on_Si": 0.12, "share_of_its_oxygens_on_Hf": 0.82}, "Tc": {"effective_coordination_number": 3.97, "oxygen_bond_angstrom": 1.72, "share_of_its_oxygens_on_Si": 0.0, "share_of_its_oxygens_on_Hf": 0.44}}, "Si_O_Si_bridges": 47, "oxygens_on_one_Si": 2, "O_O_bonds": 0}, "structure_from_the_learned_potentials": {"cell_angstrom": [10.5, 10.5, 31.0], "elements": "Si O O O O Si O Si O O O O O O O O Si O O O O Si Si O Si Si Si Si O O O O O O O O O Si O O O Si Si O O O Si O Si Si Si Si O O Si O O O O O O O Si Si O O Si Si O Si O O Hf O O O Hf O O Hf O Hf Hf Hf O O O Hf Hf Hf O O O O O O O O O O O Hf O Hf Hf O O O Hf Hf O Hf O Hf O O O O O Hf Hf O O O O O Hf O O O O Hf Hf O Hf O O O O O O O Hf Hf O O O O O O O O O Tc O O O O Al Tc O O Al Al Tc O O O Al O O Tc", "tags": "1111100110011010000000000111011101111111110010011001101101101011000000012121111111212112121212121221222211211111112122222122211122122111222212221111111111111111111111111111", "positions_angstrom": [[1.496, 9.466, 11.715], [6.182, 3.61, 11.673], [8.108, 10.266, 13.28], [1.951, 7.886, 11.641], [3.928, 0.229, 10.433], [8.188, 0.898, 7.105], [1.486, 5.811, 5.456], [3.583, 0.945, 11.822], [0.084, 6.238, 12.27], [5.612, 6.841, 7.452], [10.018, 4.666, 8.715], [8.284, 3.329, 10.18], [9.682, 4.379, 13.87], [2.063, 1.444, 8.076], [8.641, 9.04, 10.761], [3.98, 1.221, 6.127], [5.26, 0.381, 6.698], [0.76, 6.857, 7.771], [5.217, 0.581, 8.298], [10.128, 4.132, 6.209], [8.543, 2.496, 7.431], [6.962, 6.324, 8.251], [1.515, 7.2, 6.365], [6.756, 0.891, 6.293], [4.861, 9.972, 9.407], [1.542, 6.28, 11.589], [9.491, 2.341, 10.627], [8.15, 1.139, 14.19], [9.312, 0.175, 6.13], [2.89, 2.424, 11.66], [8.134, 5.37, 11.883], [2.535, 5.138, 12.26], [3.102, 7.544, 6.579], [0.036, 9.637, 12.416], [5.016, 1.226, 12.53], [2.593, 10.361, 12.549], [6.229, 9.421, 10.053], [10.478, 3.062, 13.396], [1.357, 10.251, 10.286], [10.423, 1.816, 9.416], [6.678, 5.435, 9.649], [5.657, 2.676, 12.911], [1.259, 4.335, 6.169], [4.125, 8.691, 8.714], [1.51, 5.816, 10.042], [7.865, 5.227, 7.385], [2.407, 1.551, 6.446], [8.695, 6.7, 14.13], [9.249, 5.705, 13.021], [0.943, 5.465, 8.592], [9.067, 4.085, 7.464], [7.706, 9.158, 9.435], [6.95, 2.224, 13.842], [0.387, 9.993, 7.995], [9.04, 10.07, 11.948], [9.635, 1.822, 14.038], [1.448, 0.438, 5.75], [8.841, 1.034, 11.286], [4.342, 3.519, 13.506], [7.754, 7.709, 8.684], [10.413, 3.029, 11.765], [8.077, 10.421, 8.45], [7.299, 4.47, 10.83], [2.84, 3.619, 12.802], [0.643, 8.482, 5.812], [5.111, 9.277, 6.373], [0.287, 9.986, 6.372], [4.492, 8.036, 7.257], [2.027, 2.975, 5.712], [0.948, 0.635, 8.996], [1.867, 4.512, 7.672], [1.57, 3.169, 13.759], [8.386, 9.784, 24.006], [3.306, 6.327, 21.894], [4.505, 9.777, 25.492], [8.685, 9.759, 21.781], [7.458, 9.634, 19.969], [2.928, 6.619, 14.546], [8.992, 0.739, 19.674], [9.915, 1.051, 21.418], [8.576, 6.285, 21.87], [2.146, 9.945, 20.387], [0.552, 1.022, 25.103], [7.333, 6.384, 20.108], [7.271, 1.035, 23.722], [0.886, 6.131, 18.445], [3.578, 6.947, 17.208], [5.803, 1.03, 25.116], [4.829, 8.496, 18.058], [3.143, 6.268, 24.012], [3.908, 1.421, 16.239], [1.696, 9.77, 25.53], [6.397, 7.53, 18.651], [4.506, 6.272, 25.493], [0.537, 6.244, 21.445], [1.698, 6.267, 25.53], [5.691, 5.945, 21.119], [6.951, 6.284, 25.544], [1.701, 2.769, 25.529], [3.535, 7.803, 19.751], [4.556, 4.527, 23.528], [0.554, 8.02, 25.107], [4.552, 1.025, 23.531], [0.553, 4.52, 25.106], [4.328, 4.5, 21.451], [5.363, 9.848, 19.509], [4.509, 2.779, 25.485], [2.964, 3.017, 21.85], [10.16, 7.857, 17.901], [9.257, 0.843, 17.67], [0.96, 7.603, 16.213], [10.048, 8.05, 21.434], [3.091, 4.595, 19.854], [2.023, 6.337, 20.096], [9.798, 1.034, 23.519], [9.115, 2.886, 21.838], [9.803, 8.029, 23.523], [4.556, 8.02, 23.534], [9.756, 9.784, 25.477], [5.802, 4.53, 25.118], [8.389, 6.283, 24.012], [2.406, 2.496, 18.38], [7.274, 8.032, 23.726], [6.952, 2.781, 25.538], [6.948, 9.781, 25.535], [3.414, 9.496, 21.829], [10.082, 4.505, 18.406], [10.431, 9.801, 17.713], [2.025, 1.02, 23.715], [9.757, 6.278, 25.485], [1.227, 1.103, 16.286], [8.387, 2.784, 24.007], [3.142, 9.771, 24.013], [6.651, 8.2, 21.14], [4.712, 7.914, 21.44], [1.778, 4.863, 16.25], [9.8, 4.532, 23.522], [2.029, 8.019, 23.722], [7.273, 4.537, 23.727], [2.025, 4.52, 23.716], [1.207, 1.328, 20.444], [9.759, 2.78, 25.479], [5.804, 8.027, 25.12], [3.141, 2.772, 24.008], [5.766, 1.78, 18.462], [8.879, 7.956, 19.64], [9.235, 5.917, 17.15], [8.776, 4.915, 19.828], [3.691, 1.149, 20.256], [9.879, 2.72, 17.663], [0.582, 3.985, 20.217], [4.631, 4.093, 16.629], [6.361, 4.907, 18.66], [6.215, 4.514, 16.979], [8.072, 0.544, 15.722], [6.685, 5.898, 15.968], [7.578, 10.206, 18.011], [7.244, 3.225, 16.629], [2.059, 2.965, 20.269], [2.299, 6.464, 16.085], [2.859, 10.143, 18.169], [8.492, 8.24, 16.466], [7.289, 9.537, 16.42], [9.752, 4.661, 21.502], [5.392, 1.438, 20.064], [0.678, 9.759, 21.736], [6.654, 0.733, 21.064], [5.579, 3.037, 20.804], [8.324, 6.629, 15.803], [0.979, 8.282, 19.762], [5.615, 9.134, 16.386], [2.606, 1.172, 17.253]]}, "structure_after_r2SCAN": {"cell_angstrom": [10.5, 10.5, 31.0], "elements": "Si O O O O Si O Si O O O O O O O O Si O O O O Si Si O Si Si Si Si O O O O O O O O O Si O O O Si Si O O O Si O Si Si Si Si O O Si O O O O O O O Si Si O O Si Si O Si O O Hf O O O Hf O O Hf O Hf Hf Hf O O O Hf Hf Hf O O O O O O O O O O O Hf O Hf Hf O O O Hf Hf O Hf O Hf O O O O O Hf Hf O O O O O Hf O O O O Hf Hf O Hf O O O O O O O Hf Hf O O O O O O O O O Tc O O O O Al Tc O O Al Al Tc O O O Al O O Tc", "tags": "1111100110011010000000000111011101111111110010011001101101101011000000012121111111212112121212121221222211211111112122222122211122122111222212221111111111111111111111111111", "positions_angstrom": [[1.473, 9.515, 11.728], [6.056, 3.67, 11.509], [8.08, 10.398, 13.255], [1.921, 7.947, 11.588], [3.932, 0.239, 10.439], [8.188, 0.898, 7.105], [1.486, 5.811, 5.456], [3.552, 0.995, 11.802], [-0.001, 6.356, 12.172], [5.612, 6.841, 7.452], [10.018, 4.666, 8.715], [8.26, 3.36, 10.155], [9.693, 4.532, 13.828], [2.063, 1.444, 8.076], [8.632, 9.094, 10.772], [3.98, 1.221, 6.127], [5.26, 0.381, 6.698], [0.76, 6.857, 7.771], [5.217, 0.581, 8.298], [10.128, 4.132, 6.209], [8.543, 2.496, 7.431], [6.962, 6.324, 8.251], [1.515, 7.2, 6.365], [6.756, 0.891, 6.293], [4.861, 9.972, 9.407], [1.491, 6.354, 11.561], [9.508, 2.413, 10.584], [8.11, 1.347, 14.041], [9.312, 0.175, 6.13], [2.859, 2.48, 11.627], [8.06, 5.382, 11.883], [2.468, 5.234, 12.285], [3.102, 7.544, 6.579], [0.017, 9.685, 12.436], [4.97, 1.307, 12.523], [2.568, 10.422, 12.548], [6.227, 9.421, 10.052], [10.464, 3.212, 13.322], [1.345, 10.291, 10.298], [10.431, 1.843, 9.385], [6.655, 5.47, 9.628], [5.594, 2.787, 12.795], [1.259, 4.335, 6.169], [4.125, 8.691, 8.714], [1.512, 5.826, 10.034], [7.865, 5.227, 7.385], [2.407, 1.551, 6.446], [8.611, 6.872, 14.02], [9.188, 5.822, 12.969], [0.943, 5.465, 8.592], [9.067, 4.085, 7.464], [7.704, 9.162, 9.435], [6.958, 2.432, 13.627], [0.387, 9.993, 7.995], [9.036, 10.141, 11.945], [9.61, 1.966, 13.911], [1.448, 0.438, 5.75], [8.895, 1.102, 11.274], [4.314, 3.639, 13.424], [7.754, 7.709, 8.684], [10.412, 3.18, 11.689], [8.077, 10.421, 8.45], [7.262, 4.496, 10.788], [2.803, 3.698, 12.756], [0.643, 8.482, 5.812], [5.111, 9.277, 6.373], [0.287, 9.986, 6.372], [4.492, 8.036, 7.257], [2.027, 2.975, 5.712], [0.948, 0.635, 8.996], [1.867, 4.512, 7.672], [1.544, 3.25, 13.722], [8.008, 10.464, 23.858], [2.914, 7.003, 21.734], [4.127, 10.457, 25.344], [8.305, 10.426, 21.64], [7.104, 10.307, 19.838], [2.546, 7.468, 14.296], [8.68, 1.35, 19.521], [9.546, 1.726, 21.272], [8.184, 6.962, 21.723], [1.765, 10.608, 20.244], [0.173, 1.703, 24.955], [6.955, 7.043, 19.945], [6.893, 1.715, 23.575], [0.532, 6.757, 18.276], [3.185, 7.693, 16.982], [5.425, 1.71, 24.968], [4.473, 9.171, 17.906], [2.765, 6.948, 23.864], [3.386, 2.096, 15.983], [1.318, 10.45, 25.382], [6.012, 8.168, 18.474], [4.128, 6.952, 25.346], [0.142, 6.896, 21.292], [1.32, 6.948, 25.383], [5.303, 6.613, 20.938], [6.573, 6.964, 25.396], [1.323, 3.449, 25.382], [3.17, 8.484, 19.586], [4.178, 5.208, 23.38], [0.176, 8.701, 24.959], [4.174, 1.705, 23.383], [0.175, 5.201, 24.958], [3.945, 5.183, 21.302], [5.015, 10.543, 19.337], [4.13, 3.46, 25.337], [2.604, 3.678, 21.703], [9.774, 8.43, 17.765], [8.967, 1.417, 17.516], [0.54, 8.254, 16.014], [9.674, 8.718, 21.294], [2.711, 5.257, 19.707], [1.641, 7.009, 19.947], [9.42, 1.715, 23.371], [8.744, 3.56, 21.684], [9.425, 8.709, 23.375], [4.178, 8.7, 23.386], [9.378, 10.464, 25.329], [5.424, 5.21, 24.97], [8.011, 6.964, 23.864], [2.007, 3.19, 18.204], [6.896, 8.712, 23.578], [6.573, 3.462, 25.39], [6.57, 10.462, 25.388], [3.037, 10.166, 21.668], [9.709, 5.104, 18.306], [10.11, 10.349, 17.633], [1.647, 1.7, 23.567], [9.379, 6.959, 25.337], [0.695, 1.729, 16.26], [8.009, 3.465, 23.86], [2.764, 10.451, 23.865], [6.264, 8.864, 20.975], [4.328, 8.579, 21.298], [1.505, 5.59, 15.945], [9.422, 5.212, 23.374], [1.651, 8.699, 23.574], [6.895, 5.217, 23.58], [1.647, 5.2, 23.569], [0.841, 2.003, 20.286], [9.381, 3.46, 25.331], [5.426, 8.708, 24.973], [2.763, 3.452, 23.86], [5.337, 2.439, 18.23], [8.501, 8.592, 19.496], [8.859, 6.466, 17.037], [8.404, 5.571, 19.709], [3.321, 1.828, 20.078], [9.444, 3.343, 17.55], [0.214, 4.636, 20.097], [4.22, 4.805, 16.46], [6.058, 5.529, 18.436], [5.834, 5.139, 16.763], [7.897, 0.966, 15.608], [6.347, 6.509, 15.751], [7.281, 10.776, 17.87], [6.786, 3.815, 16.348], [1.697, 3.632, 20.138], [1.938, 7.212, 15.831], [2.468, 10.848, 18.005], [8.155, 8.751, 16.266], [6.973, 10.059, 16.311], [9.372, 5.339, 21.37], [5.018, 2.124, 19.849], [0.302, 10.443, 21.589], [6.325, 1.471, 20.827], [5.168, 3.729, 20.572], [8.044, 7.125, 15.622], [0.613, 8.91, 19.665], [5.275, 9.803, 16.246], [2.165, 1.856, 17.092]]}, "run_times": ["melt and quench of 2 cells with the learned potential PET-MAD, 64 runs (172 atoms): 3,551 to 6,414 s each on 4 vCPUs (AMD EPYC, Intel Xeon).", "r²SCAN relaxation, 128 runs (172 atoms): 168 to 1,793 s each on 16 vCPUs (AMD EPYC, Intel Xeon).", "HSE06 single point, 2 runs (172 atoms): 1,101 to 1,253 s each on 16 vCPUs (AMD EPYC, Intel Xeon)."]}